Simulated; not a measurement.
{"formula": "Sr6Sc2Al4O15", "space_group": "C2", "property": "point defect", "of": {"defect": "O vacancy", "site": ["O", "2a", 0, 0.4846, 0]}, "method": {"name": "r²SCAN supercell at one k-point, searched from several starting structures in PBEsol, corrected for its size, and set against HSE06's band edges", "program": "VASP 6.6.1, with our DFT code for the band edges and the permittivity, and pydefect 0.10.1 for the correction", "known_error": "Seven anion vacancies' levels were 0.6 eV from measured ones on average; formation energies were 0.5 eV off for Schottky and Frenkel pairs, nearly all in halides, and a like calculation of neutral oxygen vacancies was 0.8 eV off."}, "notes": ["The remaining notes are on the crystal's structure and ground state.", "The gap in r²SCAN is typically 20 to 30% too narrow, by our tests."], "caution": "Some of these results are doubtful; see the notes after them.", "values": {"host_band_gap_eV": 5.78, "stable_charges": null, "transition_levels": [{"charges": "+2/+1", "above_valence_band_eV": null, "below_conduction_band_eV": null}], "formation_energy_with_fermi_level_at_valence_band_top_eV": {"+2": -6.89, "+1": null}, "formation_energy_with_fermi_level_in_mid_gap_eV": -1.12, "growth_for_these_energies": {"favours_the_defect": "most", "chemical_potentials_from_elements_at_0_K_eV": {"O": -5.65}, "in_equilibrium_with": ["solid Sr₂ScAlO₅ (structure by analogy)", "solid SrAl₂ from the Materials Project", "solid SrO from the Materials Project"]}, "opposite_growth": {"chemical_potentials_from_elements_at_0_K_eV": {"O": -1.1}, "in_equilibrium_with": ["O₂ gas at 1000 K and 1 bar"], "adds_to_formation_energy_eV": 4.55}}, "structure": {"cell": {"a": 17.215, "b": 5.626, "c": 7.559, "beta": 91.33}, "sites": [["Sr", "2a", 0, 0, 0], ["Sr", "2b", 0, 0.9401, 0.5], ["Sr", "4c", 0.1621, 0.5464, 0.9722], ["Sr", "4c", 0.1736, 0.5268, 0.4983], ["Sc", "4c", 0.1583, 0.0263, 0.2489], ["Al", "4c", 0.0153, 0.5007, 0.2283], ["Al", "4c", 0.1923, 0.0352, 0.7552], ["O", "2a", 0, 0.4846, 0], ["O", "4c", 0.0549, 0.2225, 0.2779], ["O", "4c", 0.0707, 0.6064, 0.6894], ["O", "4c", 0.0874, 0.7222, 0.2537], ["O", "4c", 0.1401, 0.03, 0.9535], ["O", "4c", 0.1616, 0.0296, 0.5303], ["O", "4c", 0.2383, 0.3012, 0.2278], ["O", "4c", 0.2472, 0.3006, 0.7664]], "relaxed_in": "r²SCAN", "starting_structure": "a guess, made by putting other elements into another crystal's structure, and relaxing or resizing it with learned potentials"}, "ground_state": {"method": "r²SCAN", "program": "our DFT code", "energy_above_hull_meV_per_atom": 0, "magnetic_order": "none"}, "notes_on_the_results": {"notes": ["Charges from +2 to 0 were calculated, in a supercell of 108 atoms whose images lie 11.7 Å apart. There, at one mean-value k-point, away from Γ, VASP relaxed ten defect structures with PBEsol, and then, with r²SCAN, the best at each charge that the defect held. A relaxation stops, often at its first step in the second functional, once it is predicted to gain under 4 meV more in the first or 8 meV in the second, and that gain is counted. One that runs out of steps may have up to 50 meV left. The size correction (after Kumagai and Oba) uses a static permittivity of 13.2 to 18.2 by axis. Of three sites it is on the one that is lowest at a charge of +2, by 0.51 and 1.14 eV in PBEsol. Its other charges were started only there, and on another site its levels may differ. Of the eight sites that O has, only three were calculated.", "Aligned by the mean electrostatic potential, HSE06's valence-band top lies 0.77 eV below r²SCAN's, and its conduction-band bottom 0.20 eV above r²SCAN's, whose gap is 4.81 eV with the supercell's settings. Unless it is said below, a deep level stays put while those edges move, so its depth changes by that edge's shift.", "The level (+2/+1) isn't settled: at a charge of +1, the search for a trapped electron found only one that has at most a quarter of its orbital on any one atom, and whose depth this method can't give. Such a carrier can still be a small polaron that one atom shares with its neighbours. By r²SCAN or r²SCAN+rVV10, with the self-interaction taken out, most that we examined had over two thirds of their orbital on seven atoms. Whatever that state's energy, the charges +2 and 0 cross 3.77 eV above the valence-band top and 2.01 eV below the conduction-band bottom.", "At a charge of +2, one O atom nearby moves 1.1 Å towards the site, and then has 2 Al at 1.80 to 1.88 Å and 2 Sr at 2.50 to 2.66 Å, while one other O atom moves 1.1 Å towards the site. At a charge of 0, its 2 nearest Al (at first 1.74 Å away) move about 0.3 Å inwards.", "At a charge of 0 at least one starting structure didn't settle, or rearranged the whole cell, and is left out. No run was made at a negative charge, since the search stops where PBEsol shows no level of the defect's own for more electrons, so such a state isn't ruled out.", "These further numbers aren't settled. A state at a charge of +1 isn't counted, since a carrier might trap itself more deeply. If it is counted, then by r²SCAN's own states, at +2, +1 and 0, the metastable (+2/+1) lies 1.57 eV below the conduction-band bottom. At a charge of +1 the search for a trapped electron found one that is bound by 2.00 eV, but only 20% of it lies on its leading atom. The distortion that traps the electron costs 1.86 eV, so that its light would peak at 1.91 eV.", "Whether a charge more negative than +1 is stable isn't known, since that turns on an energy that this method can't give.", "These numbers aren't settled, and are only for information. The charges that came out stable are +2 and 0. With the Fermi level at the valence-band top, the formation energy came out at −1.24 eV or less at a charge of +1 and 0.65 eV at 0. A bound isn't a run's energy, but that of the next charge with a weakly bound carrier added. Counted from the valence-band top, the runs put the level (+2/0) at 3.77 eV.", "O₂ is taken as no richer than at 1000 K and 1 bar, and all else is at 0 K. With the Fermi level less than 3.45 eV above the valence-band top its energy is below zero, so it would form until it had pushed the Fermi level back.", "Only the nearest neighbours are listed, so longer bonds may be left out. HSE06 often makes so wide a gap too narrow, by a few tenths of an eV or, in the widest, by over 2 eV, so levels may lie further from one edge or both than is given, and one just inside the true gap may be missed. The edges' error also passes into the formation energies of charged states, and of those with a shallow or localised carrier."]}, "run_times": {"this_property": ["Our DFT code, r²SCAN single point (27 atoms, 24 k-points): 25 s on 4 vCPUs (Intel Xeon).", "Our DFT code, HSE06 single point with band energies (27 atoms, 15 k-points, bands at 2 k-points): 97 s on 16 vCPUs (Intel Xeon).", "Our DFT code, r²SCAN single point with band energies (27 atoms, 50 k-points, bands at 4 k-points): 13 s on 16 vCPUs (Intel Xeon).", "Our DFT code, r²SCAN DFPT Γ-point phonons, permittivity and Born charges with their ground state (27 atoms, 24 k-points, further k-points of its own for the field's response): 82 s on 16 vCPUs (Intel Xeon).", "pydefect, finite-size charge corrections, 13 runs: 2 to 6 s each on 4 vCPUs, summing to 39 s.", "Its runs, timed or not, include those on the perfect crystal, and any on an element, but not those behind its hull of competing phases."]}}